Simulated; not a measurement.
{"formula": "Mg11Pt4In9", "space_group": "Cmmm", "property": "orbital make-up of the electronic states", "method": {"name": "r²SCAN, with Löwdin's projections of the states", "program": "our DFT code", "known_error": "In our tests on 61 crystals, our DFT code and VASP agreed within 0.05 eV on a centre and 1 point on a share nine times in ten, but another choice of orbitals often changes a share by 10 to 60% of itself, and typically moves a centre by 0.1 eV, or by 0.3 for an early metal's d and 0.7 for a metal's p."}, "notes": ["Our DFT code projects the states on free atoms' orbitals, made orthogonal by Löwdin's method, and our own script averages over energy, so counts and shares are approximate.", "A shell's centre is the mean energy of the middle 80% of its filled states, over all its element's atoms, and its marks are the means around their 10% and 90% points. Its count includes its share of the bonds, so a formally empty shell has one too.", "Energies are from the Fermi level, and states are counted down to −12 eV, or −17 for In 5s and In 5p. A shell may have gaps between its marks, so its centre is a mean and needn't be a level. Weight in a distant band can pull a mark far out, and the centre too.", "Densities of states are of both spins, and are converged to about 5%, except beside narrow peaks and in dips. Those at the Fermi level are averaged over about 0.1 eV, so beside a steep edge they take in its tail.", "The rest of the states lies in shells that aren't named, such as most elements' outer s, or in no orbital, as between the atoms. Most metals' empty p shells aren't projected on, so their neighbours' counts and shares take in part of that weight.", "These states are calculated without spin–orbit coupling, which would split In 5p and Pt 5d."], "values": {"filled_shells": {"Pt 5d": {"electrons_per_atom": 9.4, "centre_eV": -3.4, "lower_mark_eV": -4.4, "upper_mark_eV": -2.0}, "In 5s": {"electrons_per_atom": 1.5, "centre_eV": -5.63, "lower_mark_eV": -8.4, "upper_mark_eV": -1.5}, "In 5p": {"electrons_per_atom": 2.8, "centre_eV": -3.09, "lower_mark_eV": -6.7, "upper_mark_eV": -0.6}}, "states_at_the_fermi_level_per_eV_per_atom": 0.31, "mean_states_per_eV_per_atom_in_ranges_from_the_fermi_level": {"−1.5 to 0 eV": 0.36, "−0.3 to 0 eV": 0.32, "0 to 0.3 eV": 0.32, "0 to 1.5 eV": 0.33}, "shares_at_the_fermi_level_percent": {"In 5p": 54, "In 5s": 12, "Pt 5d": 9, "the rest": 25}, "states_at_the_fermi_level_per_eV_per_atom_of_its_element": {"Pt 5d": 0.17, "In 5s": 0.099, "In 5p": 0.44}}, "structure": {"cell": {"a": 13.75, "b": 20.485, "c": 3.489}, "sites": [["Mg", "2a", 0, 0, 0], ["Mg", "4g", 0.3134, 0, 0], ["Mg", "4i", 0, 0.1574, 0], ["Mg", "4i", 0, 0.3741, 0], ["Mg", "8p", 0.2461, 0.1709, 0], ["Pt", "8q", 0.1497, 0.3996, 0.5], ["In", "2c", 0.5, 0, 0.5], ["In", "8q", 0.1091, 0.2609, 0.5], ["In", "8q", 0.1457, 0.0742, 0.5]], "relaxed_in": "r²SCAN", "starting_structure": "a calculated one from the Alexandria database"}, "ground_state": {"method": "r²SCAN", "program": "our DFT code", "energy_above_hull_meV_per_atom": 48, "magnetic_order": "none"}, "notes_on_the_results": {"notes": ["Within 1.5 eV of the Fermi level the density of states, per eV and atom and averaged over about 0.1 eV, is highest (0.41) at the lower end of that range. Within 1.5 eV of the Fermi level it is lowest (0.30) at +1.20 eV."]}, "run_times": {"this_property": ["Our DFT code, r²SCAN single point with density of states (24 atoms, 90 k-points, 684-point k-mesh for the density of states): 77 s on 16 vCPUs (AMD EPYC)."]}}